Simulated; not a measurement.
{"formula": "C12H18N4Se2", "space_group": "C2/c", "property": "band gap", "method": {"name": "HSE06, without phonons or spin–orbit coupling, but for the values that name the coupling", "program": "dft", "known_error": ""}, "notes": ["HSE06's band edges were sought on its k-mesh, at points where the ground state's bands lie at or near their edges, and where its own levels pointed to a narrower gap. So a place that symmetry doesn't fix is usually taken from those bands, and is only rough.", "Coordinates of k are in the reciprocal axes of the conventional cell."], "structure": {"cell": {"a": 11.343, "b": 8.747, "c": 14.084, "beta": 106.63}, "sites": [["C", "8f", 0.0406, 0.131, 0.1206], ["C", "8f", 0.0499, 0.4309, 0.6374], ["C", "8f", 0.0616, 0.4914, 0.5392], ["C", "8f", 0.078, 0.1491, 0.6306], ["C", "8f", 0.1129, 0.2286, 0.8768], ["C", "8f", 0.115, 0.0737, 0.8812], ["H", "8f", 0.0161, 0.4989, 0.8374], ["H", "8f", 0.0421, 0.2011, 0.4024], ["H", "8f", 0.0936, 0.1414, 0.0674], ["H", "8f", 0.0986, 0.1671, 0.1934], ["H", "8f", 0.1082, 0.3978, 0.0537], ["H", "8f", 0.1227, 0.4159, 0.5128], ["H", "8f", 0.1385, 0.4349, 0.6943], ["H", "8f", 0.1831, 0.3118, 0.8766], ["H", "8f", 0.1873, -0.0085, 0.8864], ["N", "8f", 0.0024, 0.0265, 0.623], ["N", "8f", 0.0062, 0.2736, 0.6302], ["Se", "8f", 0.2431, 0.145, 0.6405]], "relaxed_in": "r²SCAN+rVV10", "starting_structure": "a measured one from the Crystallography Open Database"}, "values": {"band_gap_eV": 3.93, "gap_type": "indirect", "valence_top_at": "Γ", "conduction_bottom_at": "zone-boundary point k = (1, 0, 0)", "least_direct_gap_eV": 4.19, "least_direct_gap_at": "near k = (1, 0.14, 0)", "band_gap_with_spin_orbit_eV": 3.91}, "ground_state": {"method": "r²SCAN+rVV10", "program": "dft", "energy_above_hull_meV_per_atom": 154, "band_gap_eV": 3.23, "magnetic_order": "none"}, "notes_on_the_results": {"notes": ["The gap with spin–orbit coupling is HSE06's, less the 0.02 eV that the coupling takes from the gap in r²SCAN on this structure.", "The remaining notes are on the crystal's structure and ground state.", "Its volume ends 7% smaller than in the measured structure from which it began. The calculation leaves out thermal and zero-point expansion."]}, "run_times": {"this_property": ["HSE06 single point with band energies (72 atoms, 9 k-points, bands at 7 k-points): 30 s on 16 vCPUs (AMD EPYC).", "r²SCAN single point, 2 runs (72 atoms): 8 s (16 k-points) and 18 s (72 k-points) on 16 vCPUs (AMD EPYC).", "r²SCAN single point with band energies, 3 runs (72 atoms, 16 k-points): from 7 s (bands at 8 k-points) to 21 s (bands at 58 k-points) on 16 vCPUs (AMD EPYC), summing to 44 s.", "r²SCAN+SOC single point with band energies (72 atoms, 16 k-points, with a search for the band edges over many further k-points): 21 s on 16 vCPUs (AMD EPYC).", "Together these used 32 vCPU-minutes.", "Of these, the runs added for a study of the band edges with spin–orbit coupling (methods run: r²SCAN, r²SCAN+SOC) used 24 vCPU-minutes.", "A calculation may also rest on runs that weren't added for it."]}}